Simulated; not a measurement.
{"formula": "K2Ce2PuS6", "space_group": "C2/m", "property": "relaxed structure and formation energy", "method": {"name": "r²SCAN+rVV10", "program": "dft", "known_error": "On compounds of Pa to Cm in our tests, with or without rVV10, it missed over 50 measured formation enthalpies by 0.07 to 0.08 eV per atom and 147 volumes by 2.2% on average."}, "notes": ["One compound that might be among its lowest competing phases, CePu₂S₅ (structure by analogy, space group Pna2_1, with 32 atoms in its primitive cell), went uncalculated, so the energy above the hull may be too low.", "A learned potential took the relaxation's first steps, and DFT finished it. No distortion of lower symmetry was looked for, except any that an order of spins or orbitals brings, so the crystal may be unstable against one.", "The values with spin–orbit coupling rest on a further run, with no atom moved and the spins started along c. All the others leave it out. With Pa to Cm we haven't tested the coupling's effect on the formation energy against measurement, and it can differ much between functionals and between programs.", "The hull is built from a list of measured and predicted phases of these elements, in the same method. Most of those were relaxed by a learned potential and then loosely by DFT, which in a few left the potential's cell as it was.", "In our tests the cohesive energies of Th to Cm missed by up to 1 eV per atom.", "The density takes Pu's mass number as 244.", "The states at the Fermi level are averaged over about 0.1 eV.", "A label such as S1 counts that element's sites, in the structure's order.", "The formation energy is relative to bcc K, fcc Ce, distorted δ-Pu (not its usual form, antiferromagnetic in r²SCAN+rVV10, unlike the real metal) and orthorhombic S₈.", "Our list of phases has no other structure of this formula, so none was compared.", "r²SCAN leaves the 4f electron of trivalent Ce at the Fermi level, which can make an insulator a metal. A partly filled 4f shell has several states in r²SCAN, and a calculation can end in one that is up to 0.1 eV per atom above the lowest.", "A partly filled 5f shell has several states in r²SCAN, and a calculation can end in one that is up to 0.1 eV per atom above the lowest, with another gap and another ranking of the magnetic orders.", "The moments on plutonium are the spins alone, without the orbital moment, which opposes the spin and is usually as large or larger. The real moments on plutonium, and their order, may be quite different, or they may vanish. With five 5f electrons plutonium's real moment is about 1 μB at most, and with six it is zero, so a larger spin here doesn't mean a larger real moment.", "Plutonium has no stable isotope, so this crystal is radioactive.", "r²SCAN+rVV10 can give a metal moments that are too large, or that the real one lacks, and can choose the wrong order.", "The moment on Ce is the spin alone, without the orbital moment, which opposes the spin and is usually larger."], "caution": "Some of these results are doubtful; see the notes after them.", "structure": {"cell": {"a": 7.136, "b": 12.398, "c": 7.68, "beta": 108.06}, "sites": [["K", "4g", 0, 0.1668, 0], ["Ce", "4h", 0, 0.3344, 0.5], ["Pu", "2c", 0, 0, 0.5], ["S", "4i", 0.2621, 0, 0.2997], ["S", "8j", 0.2304, 0.1682, 0.6996]], "relaxed_in": "r²SCAN+rVV10", "before_relaxation": {"source": "a calculated one from the Alexandria database", "space_group": "C2/m", "cell": {"a": 7.166, "b": 12.384, "c": 7.813, "beta": 107.66}, "sites": [["K", "4g", 0, 0.1673, 0], ["Ce", "4h", 0, 0.3344, 0.5], ["Pu", "2c", 0, 0, 0.5], ["S", "4i", 0.2627, 0, 0.3052], ["S", "8j", 0.2283, 0.1676, 0.6941]]}}, "values": {"formation_energy_eV_per_atom": -2.038, "energy_above_hull_meV_per_atom": 32, "cohesive_energy_eV_per_atom": 5.01, "band_gap_eV": 0.0, "states_at_fermi_level_per_eV_per_atom": 1.12, "unenhanced_sommerfeld_coefficient_mJ_per_K2_per_mol_of_atoms": 2.64, "density_g_per_cm3": 4.09, "volume_Å3_per_atom": 29.37, "magnetic_order": "ferromagnetic", "kind_of_order_is_decided_in_this_method": false, "net_moment_μB_per_formula_unit": 6.0, "formation_energy_with_spin_orbit_eV_per_atom": -2.037, "band_gap_with_spin_orbit_eV": 0.0, "states_at_fermi_level_with_spin_orbit_per_eV_per_atom": 1.4, "dimensions_of_bonding": 3, "is_polar": false, "nearest_neighbours_Å": {"Pu–S": 2.77, "Ce–S": 2.78, "K–S": 3.22}, "neighbours": {"K": "6 S (2 at 3.22 and 4 at 3.23 Å) [KS₆ octahedron, angles 79 to 102°]", "Ce": "6 S (2 at 2.78, 2 at 2.80 and 2 at 2.81 Å) [CeS₆ octahedron, angles 84 to 96°]", "Pu": "6 S (2 at 2.77 and 4 at 2.80 Å) [PuS₆ octahedron, angles 84 to 96°]", "S1": "1 Pu at 2.77 Å, 2 Ce at 2.80 Å and 2 K at 3.23 Å", "S2": "2 Ce at 2.78 and 2.81 Å, 1 Pu at 2.80 Å and 2 K at 3.22 and 3.23 Å"}, "lowest_mixture_of_other_formulas": [{"formula": "KCeS2", "space_group": "R-3m", "share_of_atoms": 0.416, "formation_energy_eV_per_atom": -2.144, "structure_is_from": "the Materials Project"}, {"formula": "KPuS2", "space_group": "R-3m", "share_of_atoms": 0.26, "formation_energy_eV_per_atom": -1.972, "structure_is_by_analogy": true}, {"formula": "Ce2PuS5", "space_group": "Pnma", "share_of_atoms": 0.208, "formation_energy_eV_per_atom": -2.241, "structure_is_by_analogy": true}, {"formula": "KCe2S6", "space_group": "Immm", "share_of_atoms": 0.117, "formation_energy_eV_per_atom": -1.72, "structure_is_by_analogy": true}], "energy_above_that_mixture_meV_per_atom": 32}, "notes_on_the_results": {"notes": ["Through its 6 S, Ce shares edges with 3 Ce and 3 Pu. Through its 6 S, Pu shares edges with 6 Ce. That count leaves out K.", "The magnetic order is undecided, since the lowest states are too close to rank with confidence.", "Any gap is under 0.05 eV. Its Fermi level lies less than 0.1 eV below a gap of about 0.6 eV, with 1 hole between them for every 11 atoms. r²SCAN puts the filled 5f levels of plutonium too high and the empty ones too low, which can close a gap, and then makes its magnetic order unreliable.", "Spin–orbit coupling's change in the states at the Fermi level is so large that it may come from a sharp peak in the density of states, and is then unreliable."]}, "run_times": {"relaxation_and_ground_state": ["The learned potential PET-OMat, first guess at the structure, which DFT may not use (11 atoms): 12 s on 4 vCPUs (AMD EPYC).", "r²SCAN+rVV10 single point (11 atoms, 30 k-points, spin-polarised): 8.2 min on 4 vCPUs (Intel Xeon).", "r²SCAN+rVV10 single point, 18 runs (spin-polarised): from 66 s (11 atoms, 120 k-points, light settings) to 60 min (22 atoms, 144 k-points) on 16 vCPUs, summing to 2.8 h.", "r²SCAN+rVV10 single point (44 atoms, 48 k-points, spin-polarised, light settings): 71 min on 32 vCPUs (Intel Xeon).", "r²SCAN+rVV10 relaxation (11 atoms, 135 k-points, spin-polarised, 6 steps): 8.5 min on 16 vCPUs (Intel Xeon).", "r²SCAN+rVV10 relaxation, 2 runs (22 atoms, spin-polarised): 34 min (72 k-points, 6 steps) and 52 min (144 k-points, 4 steps) on 32 vCPUs (Intel Xeon).", "r²SCAN+rVV10 single point, with its SCF unconverged (44 atoms, 48 k-points, spin-polarised, light settings): 15 min on 16 vCPUs (Intel Xeon).", "r²SCAN+rVV10 relaxation, with its SCF unconverged, 2 runs (22 atoms, spin-polarised): 8.1 min (72 k-points) and 9.1 min (144 k-points) on 16 vCPUs (Intel Xeon).", "r²SCAN+rVV10 single point with band energies, 3 runs (11 atoms, 288 k-points, spin-polarised): from 3.8 min (bands at 51 k-points) to 6.8 min (bands at 17 k-points) on 16 vCPUs (Intel Xeon), summing to 15 min.", "r²SCAN+rVV10 single point with density of states (11 atoms, 4×4×4 k-mesh, 8×8×8 k-mesh for the density of states, spin-polarised): 77 s on 16 vCPUs (Intel Xeon).", "r²SCAN+rVV10+SOC single point with density of states (11 atoms, 4×4×4 k-mesh, 8×8×8 k-mesh for the density of states): 12 min on 16 vCPUs (Intel Xeon).", "Together these used 148 vCPU-hours."]}}